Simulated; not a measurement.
{"formula": "Ag2CuPuCl8", "space_group": "P-1", "property": "magnetic ground state among collinear orders", "method": {"name": "r²SCAN+rVV10", "program": "dft", "known_error": "On compounds of Ce, Yb and the actinides in our tests, it told rightly whether a magnet has a net moment or is an antiferromagnet in 29 of 41, and gave moments to 30 of 43 that have no magnetic order."}, "notes": ["The moments are spins alone, and a site's is that within a sphere whose radius is about 0.4 of its atom's shortest bond.", "A label such as Cl1 counts that element's sites, in the structure's order.", "The values with spin–orbit coupling rest on a further run, with no atom moved and the spins started along c. All the others leave it out. A small change in an actinide's spin doesn't show that the coupling matters little.", "r²SCAN binds monovalent Cu in halides too weakly against divalent Cu and the metal, by 0.3 to 0.5 eV for each Cu atom in our tests against measurement. So it makes the real CuCl, CuBr and CuI unstable, and halides with less Cu too stable.", "A partly filled 5f shell has several states in r²SCAN, and a calculation can end in one that is up to 0.1 eV per atom above the lowest, with another gap and another ranking of the magnetic orders.", "The moments on plutonium are the spins alone, without the orbital moment, which opposes the spin and is usually as large or larger. The real moments on plutonium, and their order, may be quite different, or they may vanish.", "r²SCAN puts the filled 5f levels of plutonium too high and the empty ones too low, so the real gap may be much wider than r²SCAN's, as it was by 1.5 to 2 eV in our tests of three dioxides."], "caution": "Some of these results are doubtful; see the notes after them.", "values": {"magnetic_order": "antiferromagnetic", "kind_of_order_is_decided_in_this_method": true, "net_moment_μB_per_formula_unit": 0.0, "site_moments_μB": {"Cu": [0.51, -0.51], "Pu": [3.96, -3.96], "Cl1": [0.08, -0.08], "Cl3": [0.07, -0.07]}, "with_spin_orbit": {"sizes_of_spin_moments_μB": {"Cu": 0.5, "Pu": 3.75}}, "without_it_on_the_same_k_points": {"sizes_of_spin_moments_μB": {"Cu": 0.51, "Pu": 3.96}}, "list_of_orders": [{"order": "the ground state's order (spins opposed in all of the Cu–Pu pairs at 3.82 Å, none of the Cu–Cu pairs at 6.01 Å and all at 6.26 Å)", "energy_meV_per_magnetic_atom": -16.6}, {"order": "spins opposed in all of the Cu–Pu pairs at 3.82 Å, all of the Cu–Cu pairs at 6.01 Å and none at 6.26 Å", "energy_meV_per_magnetic_atom": -16.4}, {"order": "spins opposed in half of the Cu–Pu pairs at 3.82 Å, none of the Cu–Cu pairs at 6.01 Å and all at 6.26 Å", "energy_meV_per_magnetic_atom": -11.9}, {"order": "Cu opposed to Pu (spins opposed in all of the Cu–Pu pairs at 3.82 Å, none of the Cu–Cu pairs at 6.01 Å and none at 6.26 Å)", "energy_meV_per_magnetic_atom": -7.9}, {"order": "parallel spins", "energy_meV_per_magnetic_atom": 0}]}, "structure": {"cell": {"a": 6.01, "b": 6.264, "c": 7.648, "alpha": 87.6, "beta": 88.49, "gamma": 86.19}, "sites": [["Ag", "2i", 0.5036, 0.5117, 0.225], ["Cu", "1a", 0, 0, 0], ["Pu", "1b", 0, 0, 0.5], ["Cl", "2i", 0.2135, 0.15, 0.7677], ["Cl", "2i", 0.2566, 0.1547, 0.2562], ["Cl", "2i", 0.2295, 0.6907, -0.0013], ["Cl", "2i", 0.2565, 0.6503, 0.502]], "relaxed_in": "r²SCAN+rVV10", "starting_structure": "a calculated one from the Alexandria database"}, "ground_state": {"method": "r²SCAN+rVV10", "program": "dft", "energy_above_hull_meV_per_atom": 35}, "notes_on_the_results": {"notes": ["By their coarse meshes of k-points, the list's energies can be several meV off.", "The crystal's relaxation moved far from the starting structure.", "Spins are opposed in all of the Cu–Pu pairs at 3.82 Å. The spins form alternating (012) layers, 3.3 Å apart.", "This is the lowest state found from 17 collinear starts. The list's distances and energies, per Cu or Pu atom, are from rougher runs with fewer k-points, on the structure relaxed from parallel spins. With the full k-points, and relaxed only where that promised a gain, this state lies 16.7 meV per Cu or Pu atom below parallel spins. Relaxing this order promised next to no gain, so its structure is the one to which the parallel start relaxed. The list leaves out further states, from −11.6 up."]}}